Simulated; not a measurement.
{"formula": "ZnBe3Se4", "space_group": "P-43m", "property": "electronic permittivity and Born charges", "method": {"name": "HSE06 perturbation theory, with the ions held, on the structure from r²SCAN", "program": "dft", "known_error": "In our tests of HSE06 on 19 crystals without moments, the electronic permittivity was typically 2% from the measured one, and at worst 35% too low."}, "notes": ["The indices and the reflectance, at normal incidence, hold well below the gap and above the vibrations, and the polarisability is by Clausius and Mossotti's relation.", "Tensors have x along a and y in the plane of a and b, and a Born tensor is that of the atom at its site's listed position, with a row for each direction of the field.", "The structure's stability wasn't tested in HSE06.", "The remaining notes are on the crystal's structure and ground state.", "The gap in r²SCAN is typically 20 to 30% too narrow, by our tests."], "structure": {"cell": {"a": 5.293}, "sites": [["Zn", "1a", 0, 0, 0], ["Be", "3c", 0, 0.5, 0.5], ["Se", "4e", 0.2618, 0.2618, 0.2618]], "relaxed_in": "r²SCAN", "starting_structure": "a calculated one, made by putting other elements into a structure from the Materials Project or the Crystallography Open Database and relaxing it with the learned potential PET-OMat"}, "values": {"electronic_permittivity": 5.68, "refractive_index": 2.38, "principal_refractive_indices": [2.384, 2.384, 2.384], "birefringence": 0.0, "reflectance_below_the_gap": 0.167, "electronic_polarisability_Å3_per_formula_unit": 21.6, "electronic_permittivity_tensor": [[5.68, 0, 0], [0, 5.68, 0], [0, 0, 5.68]], "born_charges_e": [{"site": "Zn", "mean": 1.88}, {"site": "Be", "mean": 1.67, "tensor": [[1.86, 0, 0], [0, 1.57, 0], [0, 0, 1.57]]}, {"site": "Se", "mean": -1.72, "tensor": [[-1.72, 0.06, 0.06], [0.06, -1.72, 0.06], [0.06, 0.06, -1.72]]}]}, "ground_state": {"method": "r²SCAN", "program": "dft", "energy_above_hull_meV_per_atom": 25, "magnetic_order": "none"}, "run_times": {"this_property": ["HSE06 single point (8 atoms, 3×3×3 k-mesh): 9 s on 16 vCPUs (AMD EPYC).", "HSE06 DFPT permittivity and Born charges with their ground state (8 atoms, 3×3×3 k-mesh, 6×6×6 k-mesh for the field's response in a reduced basis, 8×8×8 k-mesh for the sum of the electric susceptibility, 3×3×3 k-mesh for the exact exchange in that response): 3.7 min on 16 vCPUs (AMD EPYC).", "Together these used 62 vCPU-minutes."]}}